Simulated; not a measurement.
{"formula": "BaMg2Se3", "space_group": "Immm", "property": "orbital make-up of the electronic states", "method": {"name": "r²SCAN+rVV10, with Löwdin's projections of the states", "program": "our DFT code", "known_error": "In our tests on 61 crystals, our DFT code and VASP agreed within 0.05 eV on a centre and 1 point on a share nine times in ten, but another choice of orbitals often changes a share by 10 to 60% of itself, and typically moves a centre by 0.1 eV, or by 0.3 for an early metal's d and 0.7 for a metal's p."}, "notes": ["Our DFT code projects the states on free atoms' orbitals, made orthogonal by Löwdin's method, and our own script averages over energy, so counts and shares are approximate.", "A shell's centre is the mean energy of the middle 80% of its filled states, over all its element's atoms, and its marks are the means around their 10% and 90% points. Its count includes its share of the bonds, so a formally empty shell has one too.", "Energies are from the valence-band top, and states are counted down to −17 eV. A shell may have gaps between its marks, so its centre is a mean and needn't be a level. Weight in a distant band can pull a mark far out, and the centre too.", "The shares of the highest filled and the lowest empty state are means over any states that are degenerate with them. Those within 0.3 eV can differ, since a flatter band nearby can outweigh that state.", "The rest of the states lies in shells that aren't named, such as most elements' outer s, or in no orbital, as between the atoms. Most metals' empty p shells aren't projected on, so their neighbours' counts and shares take in part of that weight.", "The empty d shell of Ba is projected on for the shares, and not for the counts.", "The d shell of Ba is wide enough to take in part of the neighbours' states, so its weight in the filled states can be too high.", "These states are calculated without spin–orbit coupling, which would split Ba 5p and Se 4p.", "The remaining notes are on the crystal's structure and ground state.", "The gap in r²SCAN+rVV10 is typically 20 to 30% too narrow, by our tests."], "values": {"filled_shells": {"Ba 5p": {"electrons_per_atom": 6.0, "centre_eV": -12.8, "lower_mark_eV": -13.3, "upper_mark_eV": -11.9}, "Se 4p": {"electrons_per_atom": 5.4, "centre_eV": -1.97, "lower_mark_eV": -3.8, "upper_mark_eV": -0.6}}, "shares_within_0.3_eV_of_the_valence_band_top_percent": {"Se 4p": 95, "Ba 5d": 2, "the rest": 3}, "shares_within_0.3_eV_of_the_conduction_band_bottom_percent": {"Ba 5d": 83, "Se 4p": 3, "the rest": 15}, "shares_of_the_highest_filled_state_percent": {"Se 4p": 98, "the rest": 2}, "shares_of_the_lowest_empty_state_percent": {"Ba 5d": 86, "the rest": 14}}, "structure": {"cell": {"a": 4.222, "b": 5.46, "c": 13.593}, "sites": [["Ba", "2a", 0, 0, 0], ["Mg", "4i", 0, 0, 0.31], ["Se", "2c", 0.5, 0.5, 0], ["Se", "4j", 0.5, 0, 0.1963]], "relaxed_in": "r²SCAN+rVV10", "starting_structure": "a calculated one from the Alexandria database"}, "ground_state": {"method": "r²SCAN+rVV10", "program": "our DFT code", "energy_above_hull_meV_per_atom": 34, "magnetic_order": "none"}, "notes_on_the_results": {"notes": ["The highest energy at which Ba 5p holds most of the states is −12.49 eV, with no empty range between that and the next filled states."]}, "run_times": {"this_property": ["Our DFT code, r²SCAN+rVV10 single point with density of states, 2 runs (6 atoms, 6×6×6 k-mesh, 14×14×14 k-mesh for the density of states): 16 to 20 s each on 16 vCPUs (AMD EPYC).", "Of these, the runs added for the analysis of the shells (methods run: r²SCAN+rVV10) used 4.3 vCPU-minutes.", "Of these, the runs added for the analysis of the band edges (methods run: r²SCAN+rVV10) used 5.3 vCPU-minutes.", "A calculation may also rest on runs that weren't added for it."]}}